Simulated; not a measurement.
{"material": "amorphous SiO₂/largely crystalline HfO₂ with an oxide layer of 75% Y and 25% Sc", "family": "dipole layers between amorphous silica and largely crystalline hafnia", "design": {"dopant": "Y", "codopant": "Sc", "share": 25}, "added_cations_1e14_per_cm2": {"Sc": 1.81, "Y": 5.44}, "method": "Learned potentials made this structure. NEP89 quenched the two films, and PET-MAD relaxed them, and then, with every mass set to 25 u, melted the middle of the stack at 5000 K, held it at 3200 K for 4.5 ps, cooled it to 1400 K in 9 ps and then to 100 K, and relaxed it. r²SCAN at 500 eV (PAW, Γ point, dipole correction) then relaxed it for up to 12 steps, towards 0.12 eV/Å. Atoms tagged 0 stayed where the potentials put them, and those tagged 2 moved as one body. The undoped stacks' and crystalline oxides' values were calculated beforehand in the DFT code, with the same PAW files. A threshold shift is the vacuum step of a blank, which is the same stack with a layer of HfO₂, less this stack's.", "check_against_measurements": "This method missed its check: for six elements, differences between mean shifts were 0.32 V off, where 0.25 was allowed and predicting no change gives 0.44. That supports a large change's direction, and not its size. The other quantities are unchecked. Measured with Sc alone, in other stacks: −0.05 V for a whole film of its oxide, with fixed charge taken out (Adachi et al., ECS Transactions 11(4), 157, 2007). Measured with Y alone, in other stacks: −0.14 V for 0.1 nm of its oxide, and −0.22 V for 0.7 nm (Zheng et al., IEEE Transactions on Electron Devices, 2022).", "limits": "There is no silicon channel, gate metal or fixed charge, and the layer was put at the interface by hand. The potentials have no explicit long-range electrostatics. PET-MAD's energies favour large dipoles more than r²SCAN's do, so it probably exaggerates differences between layers. The slab's free faces can set its gap. The melt's height is fixed by an assumed volume for each oxide, which the added thickness mostly repeats.", "note": "This is one small glass. Its step scatters from glass to glass by 0.6 to 1.2 V, depending on the layer, so only the mean of many is a prediction. A state's shares are as the DFT code divides it among the atoms, and another division would give other shares.", "zero_of_the_shifts": "The blank only adds HfO₂ to HfO₂, which should shift nothing, yet its vacuum step lies 0.26 ± 0.05 V from that of the stack with no layer, for an unknown cause. So the zero of these shifts is unsure by about that much, and those from the blank were mostly more negative than the measured ones.", "threshold_shift_of_all_cells_V": {"mean": -0.371, "standard_error": 0.071, "cells": 128, "mean_from_the_stack_with_no_layer": -0.106}, "r2SCAN": {"vacuum_step_hafnia_less_silica_eV": -0.946, "slab_gap_eV": 4.429, "highest_filled_state_shares": {"O": 0.93, "Si": 0.0, "Hf": 0.03, "Y": 0.03, "Sc": 0.0}, "lowest_empty_state_shares": {"O": 0.45, "Si": 0.07, "Hf": 0.03, "Y": 0.09, "Sc": 0.36}, "threshold_shift_V": -0.022, "largest_force_left_eV_per_angstrom": 0.094, "dopants": {"Sc": {"effective_coordination_number": 3.83, "oxygen_bond_angstrom": 2.003, "share_of_its_oxygens_on_Si": 0.57, "share_of_its_oxygens_on_Hf": 0.14}, "Y": {"effective_coordination_number": 4.86, "oxygen_bond_angstrom": 2.26, "share_of_its_oxygens_on_Si": 0.54, "share_of_its_oxygens_on_Hf": 0.42}}, "Si_O_Si_bridges": 39, "oxygens_on_one_Si": 18, "O_O_bonds": 0}, "structure_from_the_learned_potentials": {"cell_angstrom": [10.5, 10.5, 29.0], "elements": "O O O Si O O Si O O Si Si Si O O Si Si O Si O Si O Si Si Si O O Si O Si O O O Si Si O O Si O O Si O O Si O O O O O O O O O O Si O Si Si O O Si O O O O O O O O Si O O O O Hf Hf O O O O O O O O Hf Hf O O Hf O O O Hf O O O O Hf Hf O O O O Hf O Hf O O O Hf O Hf Hf O O O O O Hf Hf Hf O O O Hf Hf O O Hf O Hf O O O Hf O Hf O O O O Hf O Hf O O O O O Y Sc O Y Y O O O Y Sc Y O Y O O O", "tags": "01101111001111000100001000001101110101111011110100001100111001111000101021211221222121121211111111222211122221221211122112212211122222112112221111111111111111111111", "positions_angstrom": [[9.99, 1.163, 5.278], [5.692, 9.595, 10.471], [5.745, 6.907, 15.283], [6.334, 0.602, 7.068], [10.254, 8.518, 9.251], [9.224, 9.837, 14.048], [8.33, 3.797, 14.224], [2.792, 1.247, 14.392], [8.33, 4.993, 7.771], [7.31, 4.896, 9.035], [0.381, 1.871, 9.191], [4.617, 8.568, 9.868], [8.334, 9.536, 10.711], [0.346, 3.092, 10.197], [10.016, 8.405, 7.659], [2.273, 7.023, 6.888], [2.165, 5.665, 5.99], [6.11, 6.473, 11.285], [5.89, 4.426, 8.354], [10.462, 2.546, 6.067], [2.137, 4.033, 8.059], [7.879, 7.685, 5.845], [6.366, 5.477, 15.753], [8.198, 4.75, 6.154], [9.816, 9.944, 7.158], [5.176, 10.099, 6.516], [4.969, 8.501, 6.738], [7.59, 0.715, 6.05], [3.638, 1.614, 13.036], [7.009, 6.252, 9.906], [8.616, 7.689, 7.282], [5.169, 1.342, 13.51], [3.76, 4.66, 11.787], [9.874, 9.773, 10.217], [2.608, 6.528, 8.413], [7.894, 3.895, 10.133], [9.007, 10.452, 5.833], [10.23, 4.335, 17.873], [4.733, 7.241, 10.793], [7.026, 10.429, 10.084], [3.397, 7.934, 15.606], [3.49, 7.952, 6.294], [4.885, 7.935, 16.194], [0.745, 9.773, 11.226], [9.767, 0.747, 9.61], [1.189, 6.314, 15.999], [8.546, 9.016, 5.081], [3.724, 3.149, 12.44], [6.987, 0.029, 8.433], [0.841, 7.789, 6.937], [8.214, 6.169, 5.311], [1.482, 3.083, 5.706], [3.101, 9.192, 10.122], [1.79, 7.71, 15.423], [6.249, 7.796, 6.0], [5.566, 3.624, 6.955], [2.271, 5.164, 9.257], [6.993, 7.193, 12.38], [1.788, 0.971, 9.429], [2.477, 4.132, 6.475], [10.492, 2.224, 7.65], [9.488, 4.198, 15.22], [6.947, 1.322, 10.818], [2.928, 0.676, 11.876], [6.854, 4.524, 14.541], [5.664, 2.043, 7.268], [4.088, 3.887, 6.327], [4.992, 8.235, 8.327], [2.192, 10.461, 10.624], [6.736, 4.058, 5.907], [1.124, 5.743, 10.25], [9.41, 3.754, 5.724], [3.569, 0.378, 21.905], [9.061, 0.346, 19.74], [2.157, 5.634, 22.39], [10.221, 5.654, 20.082], [2.316, 9.185, 20.185], [8.778, 2.136, 23.87], [8.779, 9.132, 23.871], [5.061, 0.601, 18.414], [1.042, 0.385, 22.105], [6.293, 3.886, 22.105], [0.72, 9.136, 23.917], [6.433, 5.393, 18.53], [10.073, 0.384, 23.497], [10.081, 7.175, 18.002], [2.796, 5.694, 12.525], [2.158, 9.134, 22.39], [6.502, 1.813, 16.374], [8.778, 5.636, 23.872], [10.468, 1.36, 15.738], [6.587, 2.049, 18.388], [10.224, 0.205, 18.066], [2.329, 0.303, 18.099], [7.675, 5.528, 20.26], [7.635, 5.792, 16.736], [3.689, 7.434, 19.729], [3.556, 3.978, 19.789], [8.821, 7.379, 21.912], [3.528, 9.132, 23.863], [8.821, 0.38, 21.914], [0.719, 2.135, 23.918], [1.012, 9.175, 18.344], [7.706, 3.759, 18.329], [9.624, 5.931, 16.218], [6.294, 0.387, 22.104], [3.568, 3.882, 21.907], [1.04, 3.884, 22.102], [4.821, 7.384, 23.492], [2.369, 5.7, 20.271], [7.409, 9.136, 22.398], [2.156, 2.136, 22.39], [4.822, 5.769, 19.718], [5.967, 2.135, 23.918], [5.251, 3.325, 19.095], [9.037, 7.092, 14.836], [7.679, 0.208, 18.141], [4.82, 0.384, 23.49], [10.073, 3.884, 23.496], [1.112, 5.691, 18.576], [2.739, 2.122, 20.246], [1.043, 7.384, 22.104], [6.294, 7.386, 22.107], [9.123, 3.911, 19.761], [4.821, 3.884, 23.491], [5.968, 5.634, 23.919], [10.057, 6.849, 12.091], [6.31, 9.187, 18.625], [5.365, 4.847, 16.843], [7.408, 2.136, 22.397], [3.526, 2.133, 23.86], [3.528, 5.636, 23.862], [0.721, 5.633, 23.916], [10.073, 7.384, 23.496], [4.865, 9.103, 20.007], [8.941, 7.346, 19.785], [3.57, 7.38, 21.905], [2.282, 3.999, 18.251], [7.643, 1.964, 20.217], [8.818, 3.883, 21.914], [7.408, 5.635, 22.399], [5.968, 9.137, 23.918], [3.53, 0.312, 19.733], [10.146, 9.017, 19.909], [8.554, 4.173, 12.668], [7.275, 7.395, 18.606], [3.441, 4.558, 10.202], [1.115, 9.009, 16.202], [9.754, 4.764, 10.987], [1.46, 7.084, 11.995], [5.621, 9.412, 16.16], [4.748, 0.859, 15.738], [8.424, 0.725, 15.571], [5.426, 5.001, 11.816], [4.879, 7.704, 17.823], [10.173, 2.19, 19.659], [6.718, 2.868, 12.126], [8.706, 7.939, 13.168], [0.789, 2.159, 17.704], [1.51, 8.111, 13.844], [0.823, 10.371, 14.421], [7.627, 9.231, 20.262], [7.953, 2.223, 14.047], [2.228, 7.42, 18.336]]}, "structure_after_r2SCAN": {"cell_angstrom": [10.5, 10.5, 29.0], "elements": "O O O Si O O Si O O Si Si Si O O Si Si O Si O Si O Si Si Si O O Si O Si O O O Si Si O O Si O O Si O O Si O O O O O O O O O O Si O Si Si O O Si O O O O O O O O Si O O O O Hf Hf O O O O O O O O Hf Hf O O Hf O O O Hf O O O O Hf Hf O O O O Hf O Hf O O O Hf O Hf Hf O O O O O Hf Hf Hf O O O Hf Hf O O Hf O Hf O O O Hf O Hf O O O O Hf O Hf O O O O O Y Sc O Y Y O O O Y Sc Y O Y O O O", "tags": "01101111001111000100001000001101110101111011110100001100111001111000101021211221222121121211111111222211122221221211122112212211122222112112221111111111111111111111", "positions_angstrom": [[9.99, 1.163, 5.278], [5.678, 9.594, 10.469], [5.778, 6.733, 14.962], [6.334, 0.602, 7.068], [10.269, 8.514, 9.245], [9.303, 9.754, 13.805], [8.459, 3.657, 14.059], [2.872, 1.204, 14.333], [8.33, 4.993, 7.771], [7.31, 4.896, 9.035], [0.391, 1.847, 9.177], [4.612, 8.564, 9.862], [8.331, 9.507, 10.68], [0.389, 3.056, 10.188], [10.016, 8.405, 7.659], [2.273, 7.023, 6.888], [2.165, 5.665, 5.99], [6.1, 6.466, 11.245], [5.89, 4.426, 8.354], [10.462, 2.546, 6.067], [2.137, 4.033, 8.059], [7.879, 7.685, 5.845], [6.424, 5.331, 15.476], [8.198, 4.75, 6.154], [9.816, 9.944, 7.158], [5.176, 10.099, 6.516], [4.969, 8.501, 6.738], [7.59, 0.715, 6.05], [3.691, 1.588, 12.97], [7.014, 6.26, 9.877], [8.616, 7.689, 7.282], [5.222, 1.282, 13.371], [3.792, 4.636, 11.746], [9.871, 9.771, 10.203], [2.608, 6.528, 8.413], [7.877, 3.868, 10.098], [9.007, 10.452, 5.833], [10.374, 4.211, 17.587], [4.718, 7.227, 10.762], [7.021, 10.41, 10.074], [3.51, 7.926, 15.331], [3.49, 7.952, 6.294], [5.007, 7.81, 15.894], [0.742, 9.798, 11.206], [9.764, 0.737, 9.592], [1.303, 6.239, 15.675], [8.546, 9.016, 5.081], [3.769, 3.12, 12.376], [6.987, 0.029, 8.433], [0.841, 7.789, 6.937], [8.214, 6.169, 5.311], [1.482, 3.083, 5.706], [3.086, 9.168, 10.097], [1.908, 7.65, 15.15], [6.249, 7.796, 6.0], [5.566, 3.624, 6.955], [2.324, 5.146, 9.235], [6.975, 7.21, 12.318], [1.793, 0.934, 9.365], [2.477, 4.132, 6.475], [10.492, 2.224, 7.65], [9.612, 4.095, 15.034], [6.968, 1.307, 10.782], [2.906, 0.668, 11.832], [6.931, 4.323, 14.32], [5.664, 2.043, 7.268], [4.088, 3.887, 6.327], [4.992, 8.235, 8.327], [2.185, 10.446, 10.579], [6.736, 4.058, 5.907], [1.161, 5.691, 10.201], [9.41, 3.754, 5.724], [3.726, 0.25, 21.572], [9.205, 0.225, 19.422], [2.313, 5.506, 22.057], [10.382, 5.547, 19.764], [2.459, 9.076, 19.848], [8.934, 2.008, 23.536], [8.936, 9.004, 23.538], [5.201, 0.492, 18.096], [1.198, 0.257, 21.772], [6.449, 3.758, 21.772], [0.876, 9.007, 23.584], [6.566, 5.274, 18.235], [10.23, 0.256, 23.164], [10.213, 7.06, 17.692], [2.812, 5.657, 12.464], [2.314, 9.006, 22.057], [6.58, 1.688, 16.092], [8.935, 5.508, 23.539], [10.546, 1.256, 15.458], [6.733, 1.942, 18.087], [10.379, 0.093, 17.769], [2.506, 0.185, 17.74], [7.832, 5.401, 19.93], [7.71, 5.687, 16.42], [3.831, 7.307, 19.395], [3.698, 3.851, 19.461], [8.978, 7.251, 21.579], [3.684, 9.004, 23.53], [8.978, 0.252, 21.581], [0.876, 2.007, 23.585], [1.154, 9.066, 18.037], [7.849, 3.641, 18.003], [9.723, 5.871, 15.955], [6.45, 0.259, 21.771], [3.725, 3.754, 21.574], [1.197, 3.756, 21.769], [4.978, 7.256, 23.158], [2.514, 5.571, 19.932], [7.566, 9.007, 22.064], [2.312, 2.007, 22.056], [4.959, 5.644, 19.417], [6.124, 2.007, 23.585], [5.409, 3.205, 18.818], [9.131, 7.055, 14.617], [7.828, 0.083, 17.803], [4.977, 0.255, 23.157], [10.23, 3.756, 23.163], [1.274, 5.562, 18.246], [2.871, 1.996, 19.91], [1.199, 7.256, 21.771], [6.451, 7.258, 21.773], [9.285, 3.805, 19.425], [4.978, 3.756, 23.158], [6.124, 5.506, 23.586], [10.079, 6.837, 11.909], [6.456, 9.056, 18.296], [5.441, 4.715, 16.585], [7.564, 2.007, 22.063], [3.683, 2.005, 23.527], [3.685, 5.508, 23.528], [0.878, 5.505, 23.583], [10.23, 7.256, 23.163], [5.003, 8.981, 19.665], [9.094, 7.231, 19.469], [3.727, 7.252, 21.572], [2.444, 3.878, 17.907], [7.782, 1.819, 19.895], [8.975, 3.755, 21.581], [7.565, 5.507, 22.065], [6.124, 9.009, 23.585], [3.668, 0.191, 19.405], [10.292, 8.894, 19.6], [8.651, 4.112, 12.534], [7.423, 7.276, 18.3], [3.5, 4.534, 10.153], [1.2, 8.925, 15.921], [9.765, 4.752, 10.878], [1.497, 7.038, 11.833], [5.803, 9.257, 15.897], [4.799, 0.7, 15.62], [8.509, 0.576, 15.357], [5.444, 4.998, 11.774], [5.021, 7.542, 17.514], [10.308, 2.071, 19.338], [6.721, 2.85, 12.085], [8.74, 7.919, 12.972], [0.926, 2.052, 17.371], [1.619, 8.087, 13.59], [0.897, 10.31, 14.119], [7.768, 9.121, 19.93], [8.098, 2.095, 13.841], [2.368, 7.304, 18.006]]}, "run_times": ["melt and quench of 2 cells with the learned potential PET-MAD, 64 runs (164 atoms): 2,374 to 6,176 s each on 4 vCPUs (AMD EPYC, Intel Xeon).", "r²SCAN relaxation, 128 runs (164 atoms): 116 to 1,543 s each on 16 vCPUs (AMD EPYC, Intel Xeon).", "HSE06 single point, 4 runs (164 atoms): 417 to 856 s each on 16 vCPUs (AMD EPYC, Intel Xeon)."]}